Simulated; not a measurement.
{"formula": "RbLi6(BO3)2F", "space_group": "Pnma", "property": "Bader charges", "method": {"name": "r²SCAN, with Bader's analysis of the density", "program": "our DFT code", "known_error": "In our tests on over 100 crystals, our DFT code's and VASP's mean charges of an element differed by 0.01 e in the median, and by about 0.3 e at most, in perchlorates, where our DFT code's match a calculation with all the electrons."}, "notes": ["A Bader charge is not an oxidation state: in a salt it's usually smaller, and in an alloy it also counts how the atoms share the space.", "Our own script averages the atoms' charges, and gives any maximum of the density on a bond between two like atoms of a non-metal or metalloid to those atoms.", "The remaining notes are on the crystal's structure and ground state.", "The gap in r²SCAN is typically 20 to 30% too narrow, by our tests."], "structure": {"cell": {"a": 8.427, "b": 15.972, "c": 5.08}, "sites": [["Rb", "4c", 0.1245, 0.25, 0.1127], ["Li", "8d", 0.0729, 0.0579, 0.8636], ["Li", "8d", 0.2001, 0.0372, 0.2981], ["Li", "8d", 0.2135, 0.6391, 0.1176], ["B", "8d", 0.0704, 0.587, 0.5946], ["O", "8d", 0.071, 0.1055, 0.5229], ["O", "8d", 0.0776, 0.5713, 0.8642], ["O", "8d", 0.2096, 0.5773, 0.4518], ["F", "4c", 0.3171, 0.25, 0.5907]], "relaxed_in": "r²SCAN", "starting_structure": "a measured one from the Crystallography Open Database"}, "values": {"mean_charges_e": {"Rb": 0.88, "Li": 0.89, "B": 2.4, "O": -1.69, "F": -0.9}, "mean_basin_volumes_Å3": {"Rb": 26.7, "Li": 2.9, "B": 1.7, "O": 17.1, "F": 19.0}}, "ground_state": {"method": "r²SCAN", "program": "our DFT code", "energy_above_hull_meV_per_atom": 5, "magnetic_order": "none"}, "run_times": {"this_property": ["Our DFT code, r²SCAN single point with Bader charges (64 atoms, 64 k-points): 41 s on 16 vCPUs (AMD EPYC)."]}}